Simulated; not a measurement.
{"subject": "Diffusion of Nb along the Σ11 (113)[1-10] symmetric tilt boundary of Mo (bcc)", "series": ["Solutes and the host's own atoms diffusing along the Σ11 (113)[1-10] symmetric tilt boundary of Mo (bcc), in which the moving element changes", "Diffusion of Nb along grain boundaries of Mo (bcc), in which the boundary changes", "Diffusion of Nb along the Σ11 (113)[1-10] symmetric tilt boundary of metals, in which the host changes"], "method": "Plane-wave PAW r²SCAN, at a cutoff of 450 eV, with no spin–orbit coupling, zero-point energy, tunnelling or entropy. The periodic cell has 168 sites and one defect, 10.0 Å from its images. Its size is fixed, as are the atoms at its second boundary, 13.6 Å away. The perfect crystal's cell has 128 sites, and meshes that are about as dense. A learned potential proposed the defect's forms and the hops between them, some of several atoms at once, within about 4.5 Å of the boundary. An optimiser of ours then relaxed on r²SCAN's forces the forms that might be lowest, and the forms and saddles of the lowest routes, aiming at 0.03 eV/Å, on 4 k-points and with a Gaussian smearing of 0.25 eV. Those runs had no spin. It passed by those of the host's hops that the potential, corrected by the case's DFT results, put about 0.3 eV or more under their route's top. Hops in which atoms pass from site to site in a ring round the cell were left out. Each relaxed hop was traced from end to end, in steps that move no atom by more than about 1 Å, so a short one may have no points but its ends and its top. No frequencies were calculated. Each energy is a single point on 22 k-points, with a search for lower electronic states, extrapolated from a smearing of 0.15 eV. There the program solves a few k-points and interpolates to the rest, and the search's trials take a coarser mesh. The other methods are such single points on r²SCAN's deciding structures, on 22 k-points, scaled to their own volume of Mo: PBEsol (300 eV, lengths × 0.9932) and RPBE (300 eV, lengths × 1.008). Lengths, charges and moments are r²SCAN's. A route is a chain of hops that carries Nb on without end, at least partly along the named direction, and its migration barrier is its highest point over that defect's lowest form. A guest and its vacancy or extra atom travel together, within about half the cell's width, so routes on which they part are left out. Each activation energy counts from the lowest state in its own cell, so where the boundary binds the mover it can have a higher one than the crystal and still carry more. An activation energy adds the cost of forming that defect from the lowest state of Nb in the same cell, with the host's atoms taken from or given to the perfect crystal.", "known_errors": "In random cases without a gap, a second search, twice as hard and on another potential, changed the easiest direction's value by 0.03 eV on average (2% of the mean value), and by over 0.1 eV in 4 of 32, and the other direction's by 0.02 eV on average (1% of the mean value), and by over 0.1 eV in 3 of 32. In tests, mostly of metals' grain boundaries, a new search in a cell of about twice the area changed the easiest direction's value by 0.15 eV on average (8% of the mean value), and by over 0.1 eV in 7 of 12, and the other direction's by 0.13 eV on average (6% of the mean value), and by over 0.1 eV in 3 of 11. One ordered boundary or interface at 0 K isn't a real one, which is more disordered and has many routes.", "lab_check": "This sort missed its lab check, of activation energies in metals. Differences between guests in one metal were off by 0.41 eV, or 148% of their measured size. Differences between metals' self-diffusion were off by 0.50 eV, or 54% of their measured size. Most guests' measurements are of the triple product, which includes segregation, and were compared with the route's top over the guest in the perfect crystal. The median of three of our higher-energy boundaries stood for a polycrystal. Each was taken in its easiest direction, though a real polycrystal needs the harder ones too.", "clean_boundary": {"method": "r²SCAN", "crystal": "bcc", "sigma": 11, "disorientation_deg": 50.48, "energy_J_m2": 2.032, "excess_volume_A": 0.28, "work_of_separation_J_m2": 4.6, "roomiest_hole_radius_A": 2.22, "roomiest_hole_radius_in_the_bulk_A": 1.76, "repeat_in_coincidence_cells": 1, "found_by": "A search of 5,109 trials on interatomic potentials, ranked by the learned PET-MAD, varied the grains' slide, the boundary's number of atoms and its repeat, at the crystal's composition. r²SCAN relaxed the lowest candidates, and this is the lowest of those that ended soundly, or the simplest that ties with it."}, "in_the_perfect_crystal": [{"defect": "Nb on a site", "searched": {"PET-MAD": {"starts": 5, "forms": 1}, "r²SCAN": {"forms": 1}}, "forms": [{"form": "A", "Nb": {"neighbours_A": {"Mo": [2.75, 2.75, 2.75, 2.75, 2.75, 2.75, 2.75, 2.75, 3.16, 3.16, 3.16, 3.16, 3.16, 3.16]}, "next_atom_beyond_those_A": 4.46, "Voronoi_volume_A3": 15.9, "from_the_nearest_Mo_site_A": 0.0, "Bader_charge_e": 0.69}, "over_the_lowest_form_eV": {"r²SCAN": 0.0}}], "lowest_form_over_the_lowest_state_of_Nb_here_eV": {"r²SCAN": 0.0, "PBEsol": 0.0, "RPBE": 0.0}}, {"defect": "Nb in place of Mo, with one Mo vacancy", "searched": {"PET-MAD": {"starts": 25, "forms": 5, "paths": 16}, "r²SCAN": {"forms": 5, "paths": 3, "further_tops_looked_at": 1}}, "forms": [{"form": "A", "Nb": {"neighbours_A": {"Mo": [2.74, 2.74, 2.74, 2.74, 2.75, 2.75, 2.75, 2.75, 3.16, 3.16, 3.16, 3.16, 3.19, 3.19]}, "next_atom_beyond_those_A": 4.46, "Voronoi_volume_A3": 15.9, "from_the_nearest_Mo_site_A": 0.0, "Bader_charge_e": 0.67}, "emptiest_Mo_site_before_it_was_emptied": {"neighbours_A": {"Mo": [2.73, 2.73, 2.73, 2.73, 2.73, 2.73, 2.73, 2.73, 3.15, 3.15, 3.15, 3.15, 3.15, 3.15]}, "next_atom_beyond_those_A": 4.46, "Voronoi_volume_A3": 15.6}, "nearest_atom_to_that_site_now_A": 2.71, "Nb_to_that_A": 6.3, "over_the_lowest_form_eV": {"r²SCAN": 0.0}}, {"form": "B", "Nb": {"neighbours_A": {"Mo": [2.74, 2.75, 2.75, 2.75, 2.75, 2.75, 2.75, 2.77, 3.16, 3.16, 3.16, 3.16, 3.16, 3.17]}, "next_atom_beyond_those_A": 4.46, "Voronoi_volume_A3": 16.0, "from_the_nearest_Mo_site_A": 0.0, "Bader_charge_e": 0.69}, "emptiest_Mo_site_before_it_was_emptied": {"neighbours_A": {"Mo": [2.73, 2.73, 2.73, 2.73, 2.73, 2.73, 2.73, 2.73, 3.15, 3.15, 3.15, 3.15, 3.15, 3.15]}, "next_atom_beyond_those_A": 4.46, "Voronoi_volume_A3": 15.6}, "nearest_atom_to_that_site_now_A": 2.7, "Nb_to_that_A": 5.22, "over_the_lowest_form_eV": {"r²SCAN": 0.01}}, {"form": "C", "Nb": {"neighbours_A": {"Mo": [2.75, 2.75, 2.75, 2.75, 2.75, 2.75, 2.75, 2.75, 3.15, 3.15, 3.15, 3.15, 3.17, 3.17]}, "next_atom_beyond_those_A": 4.45, "Voronoi_volume_A3": 15.9, "from_the_nearest_Mo_site_A": 0.01, "Bader_charge_e": 0.69}, "emptiest_Mo_site_before_it_was_emptied": {"neighbours_A": {"Mo": [2.73, 2.73, 2.73, 2.73, 2.73, 2.73, 2.73, 2.73, 3.15, 3.15, 3.15, 3.15, 3.15, 3.15]}, "next_atom_beyond_those_A": 4.46, "Voronoi_volume_A3": 15.6}, "nearest_atom_to_that_site_now_A": 2.7, "Nb_to_that_A": 4.44, "over_the_lowest_form_eV": {"r²SCAN": 0.02}}, {"form": "D", "Nb": {"neighbours_A": {"Mo": [2.72, 2.72, 2.72, 2.76, 2.77, 2.77, 2.82, 3.11, 3.11, 3.11, 3.2, 3.2, 3.2]}, "next_atom_beyond_those_A": 4.36, "Voronoi_volume_A3": 17.7, "from_the_nearest_Mo_site_A": 0.09, "Bader_charge_e": 0.72}, "emptiest_Mo_site_before_it_was_emptied": {"neighbours_A": {"Mo": [2.73, 2.73, 2.73, 2.73, 2.73, 2.73, 2.73, 2.73, 3.15, 3.15, 3.15, 3.15, 3.15, 3.15]}, "next_atom_beyond_those_A": 4.46, "Voronoi_volume_A3": 15.6}, "nearest_atom_to_that_site_now_A": 2.64, "Nb_to_that_A": 2.64, "over_the_lowest_form_eV": {"r²SCAN": 0.03}}], "lowest_form_over_the_lowest_state_of_Nb_here_eV": {"r²SCAN": 3.05, "PBEsol": 2.96, "RPBE": 2.75}, "main_hops": [{"hop": 1, "between_forms": ["D", "D"], "atoms_that_move_A": [["Nb", 2.55]], "Nb_at_the_top": {"neighbours_A": {"Mo": [2.69, 2.69, 2.69, 2.7, 2.7, 2.7]}, "next_atom_beyond_those_A": 3.38, "Voronoi_volume_A3": 19.8, "Bader_charge_e": 0.71}, "top_over_its_two_ends_eV": {"r²SCAN": [1.14, 1.14]}, "top_over_the_lowest_form_eV": {"r²SCAN": 1.17}}, {"hop": 2, "between_forms": ["D", "C"], "atoms_that_move_A": [["Mo", 2.68]], "Mo_at_the_top": {"neighbours_A": {"Mo": [2.65, 2.66, 2.66, 2.7, 2.71, 2.71]}, "next_atom_beyond_those_A": 3.19, "Voronoi_volume_A3": 19.3, "Bader_charge_e": 0.1}, "top_over_its_two_ends_eV": {"r²SCAN": [1.36, 1.37]}, "top_over_the_lowest_form_eV": {"r²SCAN": 1.39}}], "lowest_route_in_any_direction": {"hops_in_a_repeat": 7, "repeat_A": 2.74, "highest_hop": 2, "migration_barrier_eV": {"r²SCAN": 1.39, "PBEsol": 1.29, "RPBE": 1.23}}}, {"defect": "Nb as an interstitial, or on a site beside an interstitial Mo atom", "not_calculated": "The learned potential put this defect's forms, and any routes that it found, over 1 eV above another's."}], "at_the_boundary": [{"defect": "Nb on a site", "searched": {"PET-MAD": {"starts": 34, "forms": 18}, "r²SCAN": {"forms": 1}}, "forms": [{"form": "A", "Nb": {"height_A": 0.24, "neighbours_A": {"Mo": [2.69, 3.01, 3.01, 3.02, 3.1, 3.1, 3.13, 3.14, 3.19, 3.21, 3.21, 3.28, 3.28, 3.28, 3.29]}, "next_atom_beyond_those_A": 3.68, "Voronoi_volume_A3": 20.2, "from_the_nearest_Mo_site_A": 0.17, "Bader_charge_e": 0.9}, "over_the_lowest_form_eV": {"r²SCAN": 0.0}}], "lowest_form_over_the_lowest_state_of_Nb_here_eV": {"r²SCAN": 0.0, "PBEsol": 0.0, "RPBE": 0.0}}, {"defect": "Nb in place of Mo, with one Mo vacancy", "searched": {"PET-MAD": {"starts": 292, "forms": 325, "paths": 526}, "r²SCAN": {"forms": 18, "paths": 9, "further_tops_looked_at": 13}}, "forms": [{"form": "A", "Nb": {"height_A": 1.25, "neighbours_A": {"Mo": [2.74, 2.9, 2.91, 2.91, 2.99, 2.99, 3.04, 3.04, 3.17, 3.28, 3.29, 3.29]}, "next_atom_beyond_those_A": 3.62, "Voronoi_volume_A3": 20.1, "from_the_nearest_Mo_site_A": 0.75, "Bader_charge_e": 0.75}, "emptiest_Mo_site_before_it_was_emptied": {"height_A": 0.16, "neighbours_A": {"Mo": [2.47, 2.52, 2.69, 2.69, 2.69, 2.69, 2.78, 2.97, 2.98, 2.98, 2.98]}, "next_atom_beyond_those_A": 4.09, "Voronoi_volume_A3": 15.1}, "nearest_atom_to_that_site_now_A": 1.76, "Nb_to_that_A": 1.76, "over_the_lowest_form_eV": {"r²SCAN": 0.0}}, {"form": "B", "Nb": {"height_A": 0.26, "neighbours_A": {"Mo": [2.73, 2.87, 2.89, 2.94, 3.05, 3.08, 3.1, 3.12, 3.17, 3.24, 3.25, 3.27, 3.32, 3.34]}, "next_atom_beyond_those_A": 3.57, "Voronoi_volume_A3": 19.7, "from_the_nearest_Mo_site_A": 0.17, "Bader_charge_e": 0.8}, "emptiest_Mo_site_before_it_was_emptied": {"height_A": 0.16, "neighbours_A": {"Mo": [2.47, 2.52, 2.69, 2.69, 2.69, 2.69, 2.78, 2.97, 2.98, 2.98, 2.98]}, "next_atom_beyond_those_A": 4.09, "Voronoi_volume_A3": 15.1}, "nearest_atom_to_that_site_now_A": 2.0, "Nb_to_that_A": 2.91, "over_the_lowest_form_eV": {"r²SCAN": 0.07}}, {"form": "C", "Nb": {"height_A": 1.86, "neighbours_A": {"Mo": [2.5, 2.64, 2.7, 2.77, 2.77, 2.9, 3.05, 3.06, 3.15, 3.18, 3.19, 3.21, 3.25]}, "next_atom_beyond_those_A": 4.1, "Voronoi_volume_A3": 17.1, "from_the_nearest_Mo_site_A": 0.12, "Bader_charge_e": 0.63}, "emptiest_Mo_site_before_it_was_emptied": {"height_A": 0.16, "neighbours_A": {"Mo": [2.47, 2.52, 2.69, 2.69, 2.69, 2.69, 2.78, 2.97, 2.98, 2.98, 2.98]}, "next_atom_beyond_those_A": 4.09, "Voronoi_volume_A3": 15.1}, "nearest_atom_to_that_site_now_A": 1.93, "Nb_to_that_A": 5.05, "over_the_lowest_form_eV": {"r²SCAN": 0.64}}, {"form": "D", "Nb": {"height_A": 3.24, "neighbours_A": {"Mo": [2.58, 2.71, 2.72, 2.72, 2.75, 2.82, 2.84, 3.06, 3.14, 3.18, 3.18, 3.24, 3.41]}, "next_atom_beyond_those_A": 3.94, "Voronoi_volume_A3": 17.0, "from_the_nearest_Mo_site_A": 0.12, "Bader_charge_e": 0.64}, "emptiest_Mo_site_before_it_was_emptied": {"height_A": 1.97, "neighbours_A": {"Mo": [2.47, 2.57, 2.68, 2.71, 2.71, 2.84, 3.03, 3.03, 3.11]}, "next_atom_beyond_those_A": 3.16, "Voronoi_volume_A3": 16.6}, "nearest_atom_to_that_site_now_A": 1.42, "Nb_to_that_A": 2.61, "host_atoms_well_off_their_sites": 1, "over_the_lowest_form_eV": {"r²SCAN": 0.69}}, {"form": "E", "Nb": {"height_A": 0.01, "neighbours_A": {"Mo": [2.48, 2.58, 2.59, 2.8, 2.81, 2.81, 2.89, 2.94, 3.05, 3.13]}, "next_atom_beyond_those_A": 3.78, "Voronoi_volume_A3": 17.3, "from_the_nearest_Mo_site_A": 0.29, "Bader_charge_e": 0.41}, "emptiest_Mo_site_before_it_was_emptied": {"height_A": 1.11, "neighbours_A": {"Mo": [2.58, 2.58, 2.67, 2.67, 2.69, 2.69, 2.74, 3.01, 3.16, 3.16, 3.17, 3.25, 3.25]}, "next_atom_beyond_those_A": 3.84, "Voronoi_volume_A3": 15.8}, "nearest_atom_to_that_site_now_A": 2.4, "Nb_to_that_A": 2.4, "over_the_lowest_form_eV": {"r²SCAN": 1.23}}, {"form": "F", "Nb": {"height_A": 2.01, "neighbours_A": {"Mo": [2.5, 2.57, 2.77, 2.82, 2.85, 2.95, 3.06, 3.06, 3.12]}, "next_atom_beyond_those_A": 3.25, "Voronoi_volume_A3": 18.8, "from_the_nearest_Mo_site_A": 0.17, "Bader_charge_e": 0.58}, "emptiest_Mo_site_before_it_was_emptied": {"height_A": 3.32, "neighbours_A": {"Mo": [2.58, 2.67, 2.71, 2.71, 2.73, 2.73, 2.75, 2.79, 3.12, 3.13, 3.13, 3.18, 3.18]}, "next_atom_beyond_those_A": 4.0, "Voronoi_volume_A3": 15.6}, "nearest_atom_to_that_site_now_A": 2.54, "Nb_to_that_A": 2.54, "over_the_lowest_form_eV": {"r²SCAN": 2.03}}, {"form": "G", "Nb": {"height_A": 0.09, "neighbours_A": {"Mo": [2.48, 2.55, 2.73, 2.74, 2.76, 2.77, 2.91, 2.95, 2.97, 3.03, 3.06]}, "next_atom_beyond_those_A": 3.89, "Voronoi_volume_A3": 16.0, "from_the_nearest_Mo_site_A": 0.15, "Bader_charge_e": 0.44}, "emptiest_Mo_site_before_it_was_emptied": {"height_A": 3.32, "neighbours_A": {"Mo": [2.58, 2.67, 2.71, 2.71, 2.73, 2.73, 2.75, 2.79, 3.12, 3.13, 3.13, 3.18, 3.18]}, "next_atom_beyond_those_A": 4.0, "Voronoi_volume_A3": 15.6}, "nearest_atom_to_that_site_now_A": 2.48, "Nb_to_that_A": 4.09, "over_the_lowest_form_eV": {"r²SCAN": 2.33}}], "lowest_form_over_the_lowest_state_of_Nb_here_eV": {"r²SCAN": 1.41, "PBEsol": 1.42, "RPBE": 1.34}, "main_hops": [{"hop": 1, "between_forms": ["F", "D"], "atoms_that_move_A": [["Nb", 2.45], ["Mo", 1.16]], "Nb_at_the_top": {"height_A": 2.2, "neighbours_A": {"Mo": [2.56, 2.6, 2.73, 2.8, 2.81, 2.94, 2.96, 3.12, 3.21]}, "next_atom_beyond_those_A": 3.51, "Voronoi_volume_A3": 19.3, "Bader_charge_e": 0.58}, "top_over_its_two_ends_eV": {"r²SCAN": [0.2, 1.53]}, "top_over_the_lowest_form_eV": {"r²SCAN": 2.23}}, {"hop": 2, "between_forms": ["F", "C"], "atoms_that_move_A": [["Mo", 2.51], ["Mo", 1.87]], "Mo_at_the_top": {"height_A": 2.17, "neighbours_A": {"Mo": [2.46, 2.57, 2.71, 2.79, 2.82, 2.87, 2.94, 3.08]}, "next_atom_beyond_those_A": 3.21, "Voronoi_volume_A3": 18.6, "Bader_charge_e": -0.04}, "top_over_its_two_ends_eV": {"r²SCAN": [0.21, 1.6]}, "top_over_the_lowest_form_eV": {"r²SCAN": 2.23}}, {"hop": 3, "between_forms": ["G", "A"], "atoms_that_move_A": [["Mo", 2.48], ["Nb", 1.63]], "Nb_at_the_top": {"height_A": 0.01, "neighbours_A": {"Mo": [2.49, 2.56, 2.74, 2.8, 2.82, 2.82, 2.91, 2.91, 3.04, 3.06, 3.17]}, "next_atom_beyond_those_A": 3.7, "Voronoi_volume_A3": 16.7, "Bader_charge_e": 0.51}, "top_over_its_two_ends_eV": {"r²SCAN": [0.1, 2.42]}, "top_over_the_lowest_form_eV": {"r²SCAN": 2.42}}, {"hop": 4, "between_forms": ["G", "E"], "atoms_that_move_A": [["Mo", 2.34]], "Mo_at_the_top": {"height_A": 1.46, "neighbours_A": {"Mo": [2.64, 2.7, 2.77, 2.79, 2.86, 2.89, 2.9, 3.03, 3.17], "Nb": [2.81]}, "next_atom_beyond_those_A": 3.57, "Voronoi_volume_A3": 18.8, "Bader_charge_e": 0.01}, "top_over_its_two_ends_eV": {"r²SCAN": [0.11, 1.21]}, "top_over_the_lowest_form_eV": {"r²SCAN": 2.44}}], "lowest_route_along_[1-10]": {"hops_in_a_repeat": 12, "repeat_A": {"[1-10]": 4.46, "[33-2]": 0.0}, "highest_hop": 2, "migration_barrier_eV": {"r²SCAN": 2.23, "PBEsol": 2.14, "RPBE": 2.0}}, "lowest_route_along_[33-2]": {"hops_in_a_repeat": 23, "repeat_A": {"[1-10]": 2.23, "[33-2]": 7.39}, "highest_hop": 4, "migration_barrier_eV": {"r²SCAN": 2.44, "PBEsol": 2.33, "RPBE": 2.19}}}, {"defect": "Nb as an interstitial, or on a site beside an interstitial Mo atom", "searched": {"PET-MAD": {"starts": 250, "forms": 177, "paths": 1408}, "r²SCAN": {"forms": 34, "paths": 15, "further_tops_looked_at": 41}}, "forms": [{"form": "A", "Nb": {"height_A": 0.48, "neighbours_A": {"Mo": [2.7, 2.74, 2.85, 2.88, 3.0, 3.02, 3.05, 3.08, 3.18, 3.23, 3.25, 3.32, 3.35, 3.38]}, "next_atom_beyond_those_A": 3.46, "Voronoi_volume_A3": 19.1, "from_the_nearest_Mo_site_A": 0.15, "Bader_charge_e": 0.83}, "Mo_atom_farthest_off_a_site": {"height_A": 1.11, "neighbours_A": {"Mo": [2.44, 2.49, 2.6, 2.6, 2.62, 2.67, 2.69, 2.91, 3.05]}, "next_atom_beyond_those_A": 3.28, "Voronoi_volume_A3": 14.9, "from_the_nearest_Mo_site_A": 1.35}, "Nb_to_that_A": 4.83, "host_atoms_well_off_their_sites": 3, "over_the_lowest_form_eV": {"r²SCAN": 0.0}}, {"form": "B", "Nb": {"height_A": 0.19, "neighbours_A": {"Mo": [2.66, 3.01, 3.04, 3.06, 3.1, 3.13, 3.15, 3.15, 3.2, 3.2, 3.24, 3.25, 3.26, 3.27, 3.33, 3.34]}, "next_atom_beyond_those_A": 3.79, "Voronoi_volume_A3": 20.1, "from_the_nearest_Mo_site_A": 0.24, "Bader_charge_e": 0.93}, "Mo_atom_farthest_off_a_site": {"height_A": 0.19, "neighbours_A": {"Mo": [2.43, 2.58, 2.59, 2.61, 2.66, 2.7, 2.78]}, "next_atom_beyond_those_A": 3.15, "Voronoi_volume_A3": 16.1, "from_the_nearest_Mo_site_A": 1.27}, "Nb_to_that_A": 3.15, "host_atoms_well_off_their_sites": 2, "over_the_lowest_form_eV": {"r²SCAN": 0.04}}, {"form": "C", "Nb": {"height_A": 2.55, "neighbours_A": {"Mo": [2.71, 2.79, 2.82, 2.88, 2.97, 2.98, 3.0, 3.01, 3.04, 3.13, 3.18, 3.28, 3.34, 3.41, 3.43]}, "next_atom_beyond_those_A": 4.16, "Voronoi_volume_A3": 18.4, "from_the_nearest_Mo_site_A": 0.2, "Bader_charge_e": 0.81}, "Mo_atom_farthest_off_a_site": {"height_A": 0.39, "neighbours_A": {"Mo": [2.46, 2.52, 2.58, 2.69, 2.71, 2.86, 2.99, 3.02, 3.03, 3.09], "Nb": [3.04]}, "next_atom_beyond_those_A": 3.92, "Voronoi_volume_A3": 15.8, "from_the_nearest_Mo_site_A": 1.36}, "Nb_to_that_A": 3.04, "host_atoms_well_off_their_sites": 3, "over_the_lowest_form_eV": {"r²SCAN": 0.09}}, {"form": "D", "Nb": {"height_A": 0.86, "neighbours_A": {"Mo": [2.45, 2.58, 2.58, 2.78, 2.78, 2.93, 3.02, 3.02, 3.02, 3.02, 3.2]}, "next_atom_beyond_those_A": 3.76, "Voronoi_volume_A3": 16.4, "from_the_nearest_Mo_site_A": 1.36, "Bader_charge_e": 0.44}, "host_atoms_well_off_their_sites": 3, "over_the_lowest_form_eV": {"r²SCAN": 0.81}}, {"form": "E", "Nb": {"height_A": 1.49, "neighbours_A": {"Mo": [2.45, 2.53, 2.66, 2.66, 2.68, 2.7, 2.7, 2.96, 3.04]}, "next_atom_beyond_those_A": 3.29, "Voronoi_volume_A3": 15.6, "from_the_nearest_Mo_site_A": 1.35, "Bader_charge_e": 0.41}, "Mo_atom_farthest_off_a_site": {"height_A": 0.78, "neighbours_A": {"Mo": [2.44, 2.52, 2.55, 2.7, 2.71, 2.91, 2.99, 2.99, 3.03, 3.03, 3.13]}, "next_atom_beyond_those_A": 3.86, "Voronoi_volume_A3": 15.8, "from_the_nearest_Mo_site_A": 1.42}, "Nb_to_that_A": 5.22, "host_atoms_well_off_their_sites": 3, "over_the_lowest_form_eV": {"r²SCAN": 0.99}}, {"form": "F", "Nb": {"height_A": 1.49, "neighbours_A": {"Mo": [2.58, 2.63, 2.64, 2.66, 2.67, 2.76, 2.77]}, "next_atom_beyond_those_A": 3.09, "Voronoi_volume_A3": 16.1, "from_the_nearest_Mo_site_A": 0.1, "Bader_charge_e": 0.57}, "Mo_atom_farthest_off_a_site": {"height_A": 0.38, "neighbours_A": {"Mo": [2.37, 2.44, 2.48, 2.59, 2.59, 2.66, 2.72, 3.05, 3.07]}, "next_atom_beyond_those_A": 3.6, "Voronoi_volume_A3": 14.7, "from_the_nearest_Mo_site_A": 1.96}, "Nb_to_that_A": 4.43, "host_atoms_well_off_their_sites": 1, "over_the_lowest_form_eV": {"r²SCAN": 1.71}}, {"form": "G", "Nb": {"height_A": 0.08, "neighbours_A": {"Mo": [2.37, 2.49, 2.5, 2.66, 2.66, 2.69, 2.77, 3.07, 3.07]}, "next_atom_beyond_those_A": 3.54, "Voronoi_volume_A3": 15.3, "from_the_nearest_Mo_site_A": 1.81, "Bader_charge_e": 0.27}, "over_the_lowest_form_eV": {"r²SCAN": 1.97}}, {"form": "H", "Nb": {"height_A": 0.45, "neighbours_A": {"Mo": [2.38, 2.48, 2.48, 2.66, 2.66, 2.68, 2.79, 3.07, 3.07]}, "next_atom_beyond_those_A": 3.55, "Voronoi_volume_A3": 15.3, "from_the_nearest_Mo_site_A": 1.91, "Bader_charge_e": 0.27}, "host_atoms_well_off_their_sites": 2, "over_the_lowest_form_eV": {"r²SCAN": 1.98}}], "lowest_form_over_the_lowest_state_of_Nb_here_eV": {"r²SCAN": 1.33, "PBEsol": 1.32, "RPBE": 1.2}, "main_hops": [{"hop": 1, "between_forms": ["B", "G"], "atoms_that_move_A": [["Mo", 3.06], ["Nb", 2.38], ["Mo", 1.29]], "Nb_at_the_top": {"height_A": 0.08, "neighbours_A": {"Mo": [2.37, 2.49, 2.5, 2.66, 2.66, 2.69, 2.77, 3.07, 3.07]}, "next_atom_beyond_those_A": 3.54, "Voronoi_volume_A3": 15.3, "Bader_charge_e": 0.27}, "top": "Its higher end, as no barrier was found between the two.", "top_over_its_two_ends_eV": {"r²SCAN": [1.93, 0.0]}, "top_over_the_lowest_form_eV": {"r²SCAN": 1.97}}, {"hop": 2, "between_forms": ["E", "F"], "atoms_that_move_A": [["Mo", 1.33], ["Nb", 1.25]], "Nb_at_the_top": {"height_A": 1.55, "neighbours_A": {"Mo": [2.47, 2.54, 2.67, 2.67, 2.68, 2.89, 2.89, 2.9, 2.91, 2.91, 3.23]}, "next_atom_beyond_those_A": 3.71, "Voronoi_volume_A3": 15.6, "Bader_charge_e": 0.5}, "top_over_its_two_ends_eV": {"r²SCAN": [1.03, 0.32]}, "top_over_the_lowest_form_eV": {"r²SCAN": 2.03}}, {"hop": 3, "between_forms": ["D", "H"], "atoms_that_move_A": [["Mo", 1.28], ["Mo", 1.17]], "Mo_at_the_top": {"height_A": 1.69, "neighbours_A": {"Nb": [2.38], "Mo": [2.44, 2.64, 2.78, 2.79, 2.87, 2.88, 2.88, 2.89]}, "next_atom_beyond_those_A": 3.23, "Voronoi_volume_A3": 15.6, "Bader_charge_e": -0.22}, "top_over_its_two_ends_eV": {"r²SCAN": [1.29, 0.12]}, "top_over_the_lowest_form_eV": {"r²SCAN": 2.1}}], "lowest_route_along_[1-10]": {"hops_in_a_repeat": 6, "repeat_A": {"[1-10]": 4.46, "[33-2]": 0.0}, "highest_hop": 1, "migration_barrier_eV": {"r²SCAN": 1.97, "PBEsol": 1.95, "RPBE": 1.91}}, "lowest_route_along_[33-2]": {"hops_in_a_repeat": 11, "repeat_A": {"[1-10]": 2.23, "[33-2]": 7.39}, "highest_hop": 3, "migration_barrier_eV": {"r²SCAN": 2.1, "PBEsol": 2.06, "RPBE": 2.03}}}], "result": {"in the perfect crystal": {"carried_in_r²SCAN_by": "Nb in place of Mo, with one Mo vacancy", "activation_energy_eV": {"r²SCAN": 4.44, "PBEsol": 4.26, "RPBE": 3.98}}, "along [1-10]": {"carried_in_r²SCAN_by": "Nb as an interstitial, or on a site beside an interstitial Mo atom", "activation_energy_eV": {"r²SCAN": 3.3, "PBEsol": 3.27, "RPBE": 3.12}}, "along [33-2]": {"carried_in_r²SCAN_by": "Nb as an interstitial, or on a site beside an interstitial Mo atom", "activation_energy_eV": {"r²SCAN": 3.43, "PBEsol": 3.38, "RPBE": 3.24}}, "segregation_energy_eV_negative_if_bound": {"r²SCAN": -0.57, "PBEsol": -0.52, "RPBE": -0.5}, "easiest_top_over_the_lowest_state_in_the_perfect_crystal_eV": {"r²SCAN": 2.74, "PBEsol": 2.75, "RPBE": 2.62}, "easiest_direction_less_the_perfect_crystal_eV": {"r²SCAN": -1.14, "PBEsol": -0.99, "RPBE": -0.87}, "agreement": "The methods agree on the sign. In r²SCAN, PBEsol and RPBE the activation energy is lower along the boundary. They span 0.27 eV, or 24% of the largest.", "with_the_segregation_energy_counted": {"about": "That difference plus the segregation energy is the change in the activation energy of the flux of Nb, while it's dilute and in equilibrium with the perfect crystal. A strongly bound one soon fills its sites, and then gains less.", "easiest_direction_less_the_perfect_crystal_eV": {"r²SCAN": -1.71, "PBEsol": -1.51, "RPBE": -1.37}, "agreement": "The methods agree on the sign. In r²SCAN, PBEsol and RPBE that flux has a lower activation energy along the boundary. They span 0.34 eV, or 20% of the largest."}, "log10_rates": {"about": "The common logarithm of (kT/h) exp(−E/kT), per second, with that activation energy as E. The prefactor is assumed, and entropies and correlation are left out, so it may be off by a few powers of ten.", "at_100_C": {"easiest direction": {"r²SCAN": -31.7, "PBEsol": -31.3, "RPBE": -29.2, "spread": 2.5}, "perfect crystal": {"r²SCAN": -47.1, "PBEsol": -44.6, "RPBE": -40.9, "spread": 6.2}}, "at_400_C": {"easiest direction": {"r²SCAN": -11.6, "PBEsol": -11.3, "RPBE": -10.2, "spread": 1.4}, "perfect crystal": {"r²SCAN": -20.1, "PBEsol": -18.7, "RPBE": -16.7, "spread": 3.4}}}}, "structures": {"of": "Nb as an interstitial, or on a site beside an interstitial Mo atom, at the boundary, relaxed in r²SCAN", "cell_A": [[6.6838, 7.3892, 0.0], [-6.6838, 7.3892, 0.0], [0.0, 0.0, 27.1508]], "boundary_at_z_A": 13.58, "symbols": "Mo Mo Mo Mo Mo Mo Mo Mo Mo Mo Mo Mo Mo Mo Mo Mo Mo Mo Mo Mo Mo Mo Mo Mo Mo Mo Mo Mo Mo Mo Mo Mo Mo Mo Mo Mo Mo Mo Mo Mo Mo Mo Mo Mo Mo Mo Mo Mo Mo Mo Mo Mo Mo Mo Mo Mo Mo Mo Mo Mo Mo Mo Mo Mo Mo Mo Mo Mo Mo Mo Mo Mo Mo Mo Mo Mo Mo Mo Mo Mo Mo Mo Mo Mo Mo Mo Mo Mo Mo Mo Mo Mo Mo Mo Mo Mo Mo Mo Mo Mo Mo Mo Mo Mo Mo Mo Mo Mo Mo Mo Mo Mo Mo Mo Mo Mo Mo Mo Mo Mo Mo Mo Mo Mo Mo Mo Mo Mo Mo Mo Mo Mo Mo Mo Mo Mo Mo Mo Mo Mo Mo Mo Mo Mo Mo Mo Mo Mo Mo Mo Mo Mo Mo Mo Mo Mo Mo Mo Mo Mo Mo Mo Mo Mo Mo Mo Mo Mo Nb", "lowest_form_A": [[-1.11, 7.18, 0.16], [-1.11, 4.39, 0.2], [3.34, 1.75, 0.41], [1.11, 6.43, 1.46], [1.11, 3.72, 1.67], [1.11, 1.04, 25.18], [1.11, 3.63, 25.9], [1.11, 6.36, 26.04], [-3.34, 14.56, 0.16], [-3.34, 11.78, 0.2], [1.11, 9.14, 0.41], [-1.11, 13.82, 1.46], [-1.11, 11.11, 1.67], [-1.11, 8.43, 25.18], [-1.11, 11.02, 25.9], [-1.11, 13.75, 26.04], [1.11, 14.56, 0.16], [1.11, 11.78, 0.2], [5.57, 9.14, 0.41], [3.34, 13.82, 1.46], [3.34, 11.11, 1.67], [3.34, 8.43, 25.18], [3.34, 11.02, 25.9], [3.34, 13.75, 26.04], [1.12, 1.14, 2.27], [-1.11, 5.73, 2.74], [3.34, 3.08, 3.08], [3.34, 0.42, 3.64], [1.12, 5.06, 4.13], [1.12, 2.42, 4.55], [-1.11, 7.11, 5.06], [-1.11, 4.42, 5.53], [3.35, 1.76, 5.97], [1.11, 6.45, 6.46], [1.11, 3.76, 6.95], [1.13, 1.09, 7.41], [-1.12, 5.75, 7.9], [3.35, 3.12, 8.37], [3.35, 0.47, 8.78], [1.1, 5.08, 9.32], [-1.11, 7.12, 10.18], [-1.24, 4.36, 10.98], [3.35, 1.86, 11.16], [0.95, 6.32, 11.56], [1.09, 3.75, 12.31], [1.14, 1.06, 12.44], [3.34, 0.23, 13.71], [3.33, 2.94, 13.82], [1.11, 2.48, 9.79], [1.1, 0.95, 15.04], [1.1, 3.63, 15.32], [1.13, 6.3, 15.87], [3.34, 1.62, 16.36], [-1.1, 4.31, 16.75], [-1.12, 6.97, 17.26], [1.12, 2.3, 17.76], [1.11, 4.97, 18.2], [3.34, 0.28, 18.69], [3.34, 2.96, 19.16], [-1.12, 5.64, 19.62], [1.11, 0.94, 20.1], [1.11, 3.64, 20.58], [1.11, 6.32, 21.06], [3.34, 1.64, 21.54], [-1.12, 4.3, 21.99], [-1.12, 6.98, 22.45], [1.11, 2.31, 22.96], [1.11, 4.93, 23.4], [3.34, 0.31, 23.84], [3.34, 2.98, 24.49], [-1.12, 5.62, 24.78], [-1.11, 8.53, 2.27], [-3.34, 13.12, 2.74], [1.12, 10.47, 3.08], [1.12, 7.8, 3.64], [-1.11, 12.45, 4.13], [-1.11, 9.81, 4.55], [-3.34, 14.5, 5.04], [-3.34, 11.81, 5.52], [1.12, 9.15, 5.97], [-1.1, 13.84, 6.46], [-1.1, 11.15, 6.95], [-1.11, 8.48, 7.41], [-3.34, 13.14, 7.86], [1.12, 10.48, 8.37], [1.09, 7.8, 8.79], [-1.08, 12.48, 9.32], [-1.09, 9.88, 9.79], [-3.33, 14.51, 10.02], [-3.33, 11.86, 10.86], [1.13, 9.12, 11.16], [-0.92, 13.7, 11.55], [-1.09, 11.16, 12.32], [-1.13, 8.49, 12.45], [1.15, 7.75, 13.71], [1.02, 10.41, 13.87], [-3.36, 12.92, 14.42], [-1.11, 8.37, 15.05], [-1.13, 11.02, 15.32], [-1.13, 13.68, 15.87], [1.12, 9.04, 16.38], [-3.35, 11.67, 16.75], [-3.35, 14.36, 17.28], [-1.12, 9.7, 17.77], [-1.12, 12.36, 18.2], [1.11, 7.67, 18.7], [1.11, 10.36, 19.17], [-3.35, 13.03, 19.62], [-1.12, 8.33, 20.1], [-1.12, 11.03, 20.58], [-1.12, 13.71, 21.06], [1.11, 9.03, 21.54], [-3.35, 11.69, 22.0], [-3.34, 14.37, 22.45], [-1.12, 9.7, 22.96], [-1.12, 12.32, 23.4], [1.11, 7.7, 23.85], [1.11, 10.36, 24.48], [-3.34, 13.01, 24.78], [3.34, 8.53, 2.27], [1.12, 13.12, 2.74], [5.57, 10.47, 3.08], [5.57, 7.8, 3.64], [3.34, 12.45, 4.13], [3.34, 9.81, 4.55], [1.12, 14.5, 5.06], [1.12, 11.81, 5.53], [5.58, 9.15, 5.97], [3.35, 13.84, 6.46], [3.35, 11.14, 6.94], [3.35, 8.49, 7.37], [1.13, 13.14, 7.9], [5.58, 10.48, 8.37], [5.61, 7.8, 8.78], [3.35, 12.47, 9.31], [3.35, 9.82, 9.75], [1.14, 14.51, 10.17], [1.25, 11.77, 10.99], [3.34, 9.66, 12.57], [3.38, 13.93, 11.44], [3.29, 12.15, 13.12], [3.35, 7.07, 12.46], [5.54, 7.72, 13.7], [5.64, 10.36, 13.86], [0.98, 13.05, 14.19], [3.34, 8.4, 15.04], [3.35, 11.04, 15.4], [3.33, 13.65, 15.9], [5.56, 9.03, 16.38], [1.09, 11.7, 16.74], [1.11, 14.36, 17.27], [3.34, 9.71, 17.77], [3.34, 12.37, 18.21], [5.56, 7.67, 18.7], [5.57, 10.36, 19.17], [1.11, 13.03, 19.61], [3.34, 8.34, 20.1], [3.34, 11.03, 20.58], [3.34, 13.71, 21.06], [5.57, 9.03, 21.54], [1.11, 11.69, 22.0], [1.11, 14.37, 22.45], [3.34, 9.7, 22.96], [3.34, 12.32, 23.4], [5.57, 7.7, 23.84], [5.57, 10.36, 24.49], [1.11, 13.01, 24.78], [-1.12, 1.72, 11.16], [-0.99, 5.67, 14.06]], "top_of_the_easiest_route_A": [[-1.11, 7.18, 0.16], [-1.11, 4.39, 0.2], [3.34, 1.75, 0.41], [1.11, 6.43, 1.46], [1.11, 3.72, 1.67], [1.11, 1.04, 25.18], [1.11, 3.63, 25.9], [1.11, 6.36, 26.04], [-3.34, 14.56, 0.16], [-3.34, 11.78, 0.2], [1.11, 9.14, 0.41], [-1.11, 13.82, 1.46], [-1.11, 11.11, 1.67], [-1.11, 8.43, 25.18], [-1.11, 11.02, 25.9], [-1.11, 13.75, 26.04], [1.11, 14.56, 0.16], [1.11, 11.78, 0.2], [5.57, 9.14, 0.41], [3.34, 13.82, 1.46], [3.34, 11.11, 1.67], [3.34, 8.43, 25.18], [3.34, 11.02, 25.9], [3.34, 13.75, 26.04], [1.11, 1.13, 2.27], [-1.11, 5.72, 2.74], [3.34, 3.08, 3.07], [3.34, 0.41, 3.64], [1.11, 5.05, 4.12], [1.11, 2.41, 4.55], [-1.11, 7.09, 5.05], [-1.11, 4.4, 5.52], [3.34, 1.74, 5.97], [1.11, 6.43, 6.45], [1.11, 3.74, 6.93], [1.11, 1.04, 7.39], [-1.11, 5.74, 7.89], [3.35, 3.07, 8.35], [3.36, 0.38, 8.8], [1.11, 5.05, 9.27], [1.11, 2.35, 9.68], [-1.1, 7.1, 10.19], [-1.11, 4.41, 10.83], [3.39, 1.72, 11.13], [1.11, 6.5, 11.4], [1.11, 3.35, 11.94], [1.11, 0.86, 12.43], [3.35, 0.32, 13.72], [3.35, 3.06, 13.79], [1.11, 0.97, 15.05], [1.11, 3.59, 15.44], [1.12, 6.37, 15.97], [3.35, 1.67, 16.37], [-1.13, 4.33, 16.75], [-1.12, 7.01, 17.29], [1.11, 2.33, 17.79], [1.11, 5.0, 18.22], [3.34, 0.3, 18.69], [3.34, 2.99, 19.17], [-1.12, 5.66, 19.62], [1.12, 0.96, 20.1], [1.11, 3.65, 20.59], [1.11, 6.34, 21.06], [3.34, 1.65, 21.54], [-1.11, 4.32, 22.0], [-1.11, 6.99, 22.45], [1.11, 2.32, 22.96], [1.12, 4.94, 23.4], [3.34, 0.31, 23.85], [3.34, 2.98, 24.48], [-1.12, 5.62, 24.78], [-1.11, 8.52, 2.27], [-3.34, 13.11, 2.74], [1.12, 10.47, 3.07], [1.11, 7.8, 3.64], [-1.11, 12.44, 4.13], [-1.11, 9.8, 4.55], [-3.34, 14.48, 5.05], [-3.34, 11.79, 5.52], [1.11, 9.14, 5.96], [-1.12, 13.82, 6.46], [-1.11, 11.13, 6.94], [-1.11, 8.45, 7.41], [-3.35, 13.13, 7.89], [1.11, 10.49, 8.36], [1.11, 7.82, 8.77], [-1.12, 12.47, 9.34], [-1.11, 9.85, 9.77], [-3.35, 14.49, 10.19], [-3.35, 11.8, 10.83], [1.11, 9.23, 11.15], [-1.15, 13.74, 11.6], [-1.14, 11.18, 12.33], [-1.11, 8.46, 12.44], [1.11, 7.81, 13.74], [1.12, 10.43, 13.8], [-3.11, 13.13, 14.31], [-1.11, 8.41, 15.06], [-1.09, 11.06, 15.31], [-1.1, 13.68, 15.88], [1.11, 9.09, 16.4], [-3.33, 11.72, 16.74], [-3.34, 14.4, 17.3], [-1.11, 9.73, 17.78], [-1.1, 12.39, 18.2], [1.11, 7.7, 18.71], [1.11, 10.38, 19.18], [-3.34, 13.05, 19.62], [-1.12, 8.36, 20.11], [-1.11, 11.05, 20.58], [-1.11, 13.73, 21.06], [1.11, 9.04, 21.54], [-3.34, 11.7, 22.0], [-3.34, 14.38, 22.45], [-1.11, 9.71, 22.96], [-1.11, 12.33, 23.4], [1.11, 7.7, 23.85], [1.11, 10.37, 24.49], [-3.34, 13.01, 24.78], [3.34, 8.52, 2.27], [1.12, 13.11, 2.74], [5.57, 10.46, 3.07], [5.57, 7.8, 3.64], [3.34, 12.44, 4.13], [3.34, 9.8, 4.55], [1.11, 14.48, 5.05], [1.11, 11.8, 5.52], [5.57, 9.13, 5.97], [3.35, 13.82, 6.45], [3.34, 11.13, 6.94], [3.34, 8.45, 7.41], [1.11, 13.12, 7.9], [5.56, 10.46, 8.35], [5.55, 7.77, 8.8], [3.35, 12.48, 9.34], [3.34, 9.85, 9.77], [1.11, 14.44, 10.2], [1.11, 11.82, 10.89], [5.52, 9.11, 11.13], [3.38, 13.74, 11.6], [3.36, 11.18, 12.33], [3.34, 8.46, 12.44], [5.56, 7.71, 13.72], [5.56, 10.44, 13.79], [1.12, 13.07, 14.12], [3.34, 8.41, 15.06], [3.32, 11.06, 15.31], [3.32, 13.68, 15.88], [5.56, 9.06, 16.37], [1.11, 11.72, 16.71], [1.11, 14.39, 17.27], [3.34, 9.73, 17.78], [3.34, 12.38, 18.2], [5.57, 7.69, 18.69], [5.57, 10.38, 19.17], [1.11, 13.05, 19.61], [3.34, 8.36, 20.11], [3.34, 11.04, 20.58], [3.34, 13.73, 21.06], [5.57, 9.04, 21.54], [1.12, 11.7, 22.0], [1.11, 14.38, 22.45], [3.34, 9.71, 22.96], [3.34, 12.33, 23.4], [5.57, 7.7, 23.85], [5.57, 10.37, 24.49], [1.11, 13.02, 24.78], [-1.35, 5.74, 14.31], [1.12, 5.14, 13.5]]}, "run_times": ["search for forms and paths on the learned potential PET-MAD, 31 runs (127 to 169 atoms): 2 to 3,672 s each on 8 vCPUs (AMD EPYC, AMD EPYC 9755, Intel Xeon).", "search for forms and paths on the learned potential PET-MAD, 3 runs (167 to 169 atoms): 42 to 8,995 s each on 16 vCPUs (AMD EPYC, AMD EPYC 9755, Intel Xeon).", "force constants on the learned potential PET-MAD, from which DFT's optimiser starts, 25 runs (167 to 169 atoms): 34 to 364 s each on 8 vCPUs (AMD EPYC, AMD EPYC 9755, Intel Xeon).", "r²SCAN relaxations of forms, paths and saddles in the DFT code, 31 runs (167 to 169 atoms): 17 to 164 s each on one H100.", "r²SCAN single point, with a search for lower electronic states, in the DFT code, 30 runs (127 to 169 atoms): 33 to 63 s each on one H100.", "PBEsol stresses of the perfect crystal, for its lattice, in the DFT code (1 atoms): 5 s on 16 vCPUs (AMD EPYC).", "PBEsol single point, with a search for lower electronic states, in the DFT code, 14 runs (127 to 169 atoms): 22 to 34 s each on one H100.", "RPBE stresses of the perfect crystal, for its lattice, in the DFT code (1 atoms): 4 s on 16 vCPUs (AMD EPYC).", "RPBE single point, with a search for lower electronic states, in the DFT code, 14 runs (127 to 169 atoms): 16 to 32 s each on one H100.", "r²SCAN single point, with a search for lower electronic states, in the DFT code (168 atoms): 50 s on one H200.", "PBEsol single point, with a search for lower electronic states, in the DFT code (168 atoms): 21 s on one H200.", "RPBE single point, with a search for lower electronic states, in the DFT code (168 atoms): 23 s on one H200.", "r²SCAN relaxations of forms, paths and saddles in the DFT code, 10 runs (127 to 128 atoms): 227 to 2,039 s each on 8 vCPUs (AMD EPYC, AMD EPYC 9755, Intel Xeon, Intel Xeon 6975P-C).", "r²SCAN single point, with a search for lower electronic states, in the DFT code (128 atoms): 265 s on 16 vCPUs (AMD EPYC).", "PBEsol single point, with a search for lower electronic states, in the DFT code (128 atoms): 143 s on 16 vCPUs (AMD EPYC).", "RPBE single point, with a search for lower electronic states, in the DFT code (128 atoms): 108 s on 16 vCPUs (AMD EPYC)."]}